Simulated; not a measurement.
{"formula": "Sr2SiO4", "space_group": "P2_1/c", "property": "point defect", "of": {"defect": "P on Si's site"}, "method": {"name": "r²SCAN supercell at one k-point, searched from several starting structures in PBEsol, corrected for its size, and set against HSE06's band edges, with the energies of the states that are stable or nearly so from a larger supercell of 252 atoms", "program": "VASP 6.6.1, with our DFT code for the band edges and the permittivity, and pydefect 0.10.1 for the correction", "known_error": "Twenty donors' levels were 0.15 eV from measured ones on average, but the seven deeper than 0.1 eV were 0.4 off and the worst 1.4; formation energies were 0.5 eV off for Schottky and Frenkel pairs, nearly all in halides, and a like calculation of neutral oxygen vacancies was 0.8 eV off; those tests had no larger supercell."}, "notes": ["Charges from +1 to −1 were calculated, in a supercell of 112 atoms whose images lie 12.1 Å apart. There, at one mean-value k-point, away from Γ, VASP relaxed 16 defect structures with PBEsol, and then, with r²SCAN, the best at each charge that the defect held. A relaxation stops, often at its first step in the second functional, once it is predicted to gain under 4 meV more in the first or 8 meV in the second, and that gain is counted. One that runs out of steps may have up to 50 meV left. The size correction (after Kumagai and Oba) uses a static permittivity of 9.8 to 14.8 by axis.", "The remaining notes are on the crystal's structure and ground state.", "The gap in r²SCAN is typically 20 to 30% too narrow, by our tests."], "caution": "Some of these results are doubtful; see the notes after them.", "structure": {"cell": {"a": 5.672, "b": 7.089, "c": 11.007, "beta": 117.84}, "sites": [["Sr", "4e", 0.0296, 0.0004, 0.3026], ["Sr", "4e", 0.3135, 0.1579, 0.0767], ["Si", "4e", 0.3394, 0.7212, 0.0812], ["O", "4e", 0.155, 0.6773, 0.6411], ["O", "4e", 0.2428, 0.6817, 0.4291], ["O", "4e", 0.2908, 0.0042, 0.5699], ["O", "4e", 0.3459, 0.2307, 0.8222]], "relaxed_in": "r²SCAN", "starting_structure": "a calculated one from the Materials Project"}, "values": {"host_band_gap_eV": 6.34, "stable_charges": [1, -1], "further_charges_may_be_stable": true, "transition_levels": [{"charges": "+1/-1", "above_valence_band_eV": 5.14, "below_conduction_band_eV": 1.2}], "formation_energy_with_fermi_level_at_valence_band_top_eV": {"+1": -3.91, "-1": 6.37}, "formation_energy_with_fermi_level_in_mid_gap_eV": -0.74, "growth_for_these_energies": {"favours_the_defect": "most", "chemical_potentials_from_elements_at_0_K_eV": {"P": -0.86, "Si": -2.56}, "in_equilibrium_with": ["solid SrO from the Materials Project", "solid SrP from the Materials Project", "solid Sr₃(PO₄)₂ from the Materials Project"]}}, "ground_state": {"method": "r²SCAN", "program": "our DFT code", "energy_above_hull_meV_per_atom": 0, "magnetic_order": "none"}, "notes_on_the_results": {"notes": ["Aligned by the mean electrostatic potential, HSE06's valence-band top lies 0.79 eV below r²SCAN's, and its conduction-band bottom 0.13 eV above r²SCAN's, whose gap is 5.41 eV with the supercell's settings. Unless it is said below, a deep level stays put while those edges move, so its depth changes by that edge's shift.", "With r²SCAN, VASP also relaxed the states that are stable or nearly so in a larger supercell, of 252 atoms whose images lie 15.3 Å apart, and corrected them likewise. That changed their energies by −0.01 eV at +1 and +0.02 eV at −1. The results include those changes, while the structures and any other state's energy are the first cell's. Counting from the valence-band top, the first cell alone gave (+1/−1) unsettled at 5.12 eV.", "The level (+1/−1) is where those two charges cross, but the charge 0 may be stable between them, since the search for a trapped electron found only one that has at most a quarter of its orbital on any one atom, and whose depth this method can't give. Such a carrier can still be a small polaron that one atom shares with its neighbours. By r²SCAN or r²SCAN+rVV10, with the self-interaction taken out, most that we examined had over two thirds of their orbital on seven atoms. The charge of −1 may not be stable at all, since the state at a charge of 0 may lie lower.", "At a charge of +1, it has 4 O at 1.53 to 1.55 Å, where Si had 4 O at 1.62 to 1.65 Å. At a charge of −1, it has 3 O at 1.58 to 1.61 Å, where Si had 4 O at 1.62 to 1.65 Å (of which 1 O is now 3.01 Å away), and lies 0.9 Å off the site.", "These further numbers aren't settled. A state at a charge of 0 isn't counted, since a carrier might trap itself more deeply. If it is counted, then by r²SCAN's own states, at +1, 0 and −1, the metastable (+1/0) lies 0.22 eV below the conduction-band bottom. At a charge of 0 the search for a trapped electron found one that is bound by 1.11 eV, but only 24% of it lies on its leading atom. The distortion that traps the electron costs 2.88 eV, so that its light would peak at 2.35 eV.", "O₂ is taken as no richer than at 1000 K and 1 bar, and all else is at 0 K. With the Fermi level less than 3.91 eV above the valence-band top its energy is below zero, so it would form until it had pushed the Fermi level back.", "Only the nearest neighbours are listed, so longer bonds may be left out. HSE06 often makes so wide a gap too narrow, by a few tenths of an eV or, in the widest, by over 2 eV, so levels may lie further from one edge or both than is given, and one just inside the true gap may be missed. The edges' error also passes into the formation energies of charged states, and of those with a shallow or localised carrier."]}, "run_times": {"this_property": ["Our DFT code, r²SCAN single point (28 atoms, 24 k-points): 17 s on 4 vCPUs (AMD EPYC).", "Our DFT code, HSE06 single point with band energies (28 atoms, 18 k-points, bands at 6 k-points): 2.5 min on 16 vCPUs (AMD EPYC).", "Our DFT code, r²SCAN single point with band energies (28 atoms, 48 k-points, bands at 4 k-points): 12 s on 16 vCPUs (AMD EPYC).", "Our DFT code, r²SCAN DFPT Γ-point phonons, permittivity and Born charges with their ground state (28 atoms, 24 k-points, further k-points of its own for the field's response): 69 s on 16 vCPUs (AMD EPYC).", "pydefect, finite-size charge corrections, 25 runs: 2 to 4 s each on 4 vCPUs, summing to 57 s.", "Its runs, timed or not, include those on the perfect crystal, and any on an element, but not those behind its hull of competing phases."]}}